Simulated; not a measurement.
{"formula": "Sr2SmSbO6", "space_group": "P2_1/c", "property": "dielectric response", "method": {"name": "r²SCAN perturbation theory, at 0 K", "program": "our DFT code", "known_error": "In our tests against measurements, in r²SCAN, electronic permittivities of main-group and closed-shell compounds were typically 4% too high (65 crystals), and static ones under 20 were 4% off (85, mostly measured at room temperature); in oxides with 4f in the core, three electronic ones were within 7% and four static ones under 30 were 1 to 22% off."}, "notes": ["The indices and the reflectance, at normal incidence, hold well below the gap and above the vibrations, and the polarisability is by Clausius and Mossotti's relation. A single permittivity is a mean over directions, and the single index and the reflectance follow from the mean electronic permittivity. The principal indices are listed lowest first, and the birefringence is their spread.", "Tensors have x along a and y in the plane of a and b, and a Born tensor is that of the atom at its site's listed position, with a row for each direction of the field. An element's sites are numbered in the structure's order.", "The listed frequencies are harmonic, at Γ and transverse, with each degenerate set given once. Stability away from Γ wasn't calculated.", "The values leave out spin–orbit coupling.", "The remaining notes are on the crystal's structure and ground state.", "Sm is calculated as trivalent, with its 4f electrons held in the core, so their moment and levels are left out. Its PAW file is pslibrary's, regenerated with an added f projector that was set by agreement with VASP.", "Sm's empty 4f level may really lie below the conduction band, and narrow the gap.", "The gap in r²SCAN is usually too narrow, unless a real 4f level lies inside it.", "The ground state's values with spin–orbit coupling are our DFT code's without it, plus the changes that VASP finds in r²SCAN, since our DFT code can't add it with our PAW files that hold 4f electrons in the core."], "caution": "The crystal's structure or ground state is in some doubt; see the notes after the results.", "values": {"static_permittivity": 17.1, "electronic_permittivity": 3.76, "ionic_permittivity": 13.3, "refractive_index": 1.94, "principal_refractive_indices": [1.933, 1.942, 1.944], "birefringence": 0.011, "reflectance_below_the_gap": 0.102, "electronic_polarisability_Å3_per_formula_unit": 16.6, "static_permittivity_tensor": [[15.9, 0, 0.2], [0, 16.7, 0], [0.2, 0, 18.6]], "electronic_permittivity_tensor": [[3.78, 0, 0.01], [0, 3.77, 0], [0.01, 0, 3.74]], "born_charges_e": [{"site": "Sr", "mean": 2.46, "tensor": [[2.51, -0.11, -0.01], [-0.12, 2.46, 0.01], [-0.01, 0.01, 2.41]]}, {"site": "Sm", "mean": 4.23, "tensor": [[4.23, -0.23, 0.36], [0.12, 4.23, 0.09], [-0.22, 0.15, 4.22]]}, {"site": "Sb", "mean": 4.91, "tensor": [[4.87, -0.21, -0.32], [0.12, 4.95, -0.05], [0.23, -0.12, 4.92]]}, {"site": "O1", "mean": -2.35, "tensor": [[-1.96, -0.05, -0.07], [-0.11, -1.79, 0.02], [-0.04, 0, -3.29]]}, {"site": "O2", "mean": -2.35, "tensor": [[-2.59, 0.73, 0.02], [0.72, -2.61, 0.07], [0.01, 0.02, -1.84]]}, {"site": "O3", "mean": -2.34, "tensor": [[-2.51, -0.69, 0.05], [-0.73, -2.65, 0.07], [0.03, 0.12, -1.84]]}], "infrared_active_frequencies_cm-1": [85, 90, 100, 109, 121, 127, 131, 146, 146, 176, 186, 186, 196, 202, 207, 247, 256, 270, 271, 302, 324, 329, 344, 353, 373, 383, 451, 579, 581, 585, 591, 597, 600], "permittivity_that_each_adds": [0.0, 0.19, 0.31, 1.14, 0.24, 0.0, 1.08, 0.79, 0.82, 0.69, 1.41, 1.53, 0.81, 0.28, 0.02, 0.02, 0.01, 0.06, 0.07, 0.23, 0.06, 0.8, 0.8, 0.91, 0.04, 0.01, 0.01, 0.06, 0.12, 0.15, 0.28, 0.07, 0.25], "other_optical_frequencies_cm-1": [105, 112, 114, 123, 140, 145, 153, 169, 175, 207, 256, 257, 342, 367, 394, 402, 405, 434, 556, 561, 563, 681, 718, 729], "highest_polar_longitudinal_frequency_cm-1": 701}, "measured": ["Measured on Sr2SmSbO6 (tetragonal): static permittivity 11 (at 1 MHz)."], "structure": {"cell": {"a": 5.859, "b": 5.948, "c": 10.159, "beta": 124.89}, "sites": [["Sr", "4e", 0.2602, 0.0388, 0.7503], ["Sm", "2a", 0, 0, 0], ["Sb", "2d", 0.5, 0, 0.5], ["O", "4e", 0.1845, 0.0268, 0.2691], ["O", "4e", 0.2714, 0.6933, 0.0429], ["O", "4e", 0.3582, 0.2276, 0.0473]], "relaxed_in": "r²SCAN", "starting_structure": "a calculated one from the Materials Project"}, "ground_state": {"method": "r²SCAN", "program": "our DFT code", "energy_above_hull_meV_per_atom": 0, "magnetic_order_without_4f_moments": "none"}, "notes_on_the_results": {"notes": ["Of the 13.3 that the ions add to the mean permittivity, 1.53 comes from the vibration at 186 cm⁻¹ (kinetic energy 54% Sm, 26% O and 19% Sb), 1.41 from that at 186 cm⁻¹ (56% Sm, 28% O and 12% Sb) and 1.14 from that at 109 cm⁻¹ (40% Sr, 33% Sb and 26% O). The lowest vibration that adds 0.1 or more is at 90 cm⁻¹ (52% Sm and 36% Sr), and adds 0.19. The polar vibrations' mean frequency, weighted by what each adds and taken over inverse squares, is 168 cm⁻¹.", "The lowest optical vibration's kinetic energy is 38% Sr, 36% Sm, 13% O and 12% Sb, and the highest one's 100% O.", "The structure's symmetry forbids piezoelectricity.", "The remaining notes are on the crystal's structure and ground state.", "Learned potentials relaxed some other structures of this formula and put them higher, and DFT didn't calculate them, so one may still be lower."]}, "run_times": {"this_property": ["Our DFT code, r²SCAN DFPT Γ-point phonons, permittivity and Born charges with their ground state (20 atoms, 36 k-points, 144-point k-mesh for the field's response in a reduced basis): 7.5 min on 16 vCPUs (AMD EPYC)."]}}